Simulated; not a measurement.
{"formula": "Mg3HgTe4", "space_group": "P-43m", "property": "point defect", "of": {"defect": "Li on Mg's site"}, "method": {"name": "HSE06 supercell at one k-point, with the atoms held where r²SCAN+rVV10 left them after a search in PBEsol, and corrected for its size", "program": "VASP 6.6.1, with our DFT code for the band gap and the permittivities, and pydefect 0.10.1 for the correction", "known_error": "Only two deep acceptors' levels were checked, which were 0.06 and 0.13 eV deeper than measured; it binds localised holes less deeply than our study in r²SCAN, by up to 2 eV in the widest gaps."}, "notes": ["Charges from +3 to −1 were calculated, in a supercell of 48 atoms whose images lie 11.2 Å apart. There, at one mean-value k-point, away from Γ, VASP relaxed 14 defect structures with PBEsol, and then, with r²SCAN+rVV10, the best at each charge that the defect held. A relaxation stops, often at its first step in the second functional, once it is predicted to gain under 4 meV more in the first or 8 meV in the second, and that gain is counted. One that runs out of steps may have up to 50 meV left. The size correction (after Kumagai and Oba) uses a static permittivity of 10.0.", "This Li has no valence electron left to give once the defect's charge is −1, so at +1 the further holes are on the host's atoms. Only the nearest neighbours are listed, so longer bonds may be left out.", "The remaining notes are on the crystal's structure and ground state.", "The gap in r²SCAN+rVV10 is typically 20 to 30% too narrow, by our tests.", "With spin–orbit coupling a gap in r²SCAN+rVV10 is usually too narrow, so it needn't be nearer the real one than the gap without."], "caution": "Some of these results are doubtful; see the notes after them.", "structure": {"cell": {"a": 6.459}, "sites": [["Mg", "3c", 0, 0.5, 0.5], ["Hg", "1a", 0, 0, 0], ["Te", "4e", 0.2538, 0.2538, 0.2538]], "relaxed_in": "r²SCAN+rVV10", "starting_structure": "a calculated one, made by putting other elements into a structure from the Materials Project or the Crystallography Open Database and relaxing it with the learned potential PET-OMat"}, "values": {"host_band_gap_eV": 1.99, "stable_charges": [1, -1], "further_charges_may_be_stable": true, "transition_levels": [{"charges": "+1/-1", "above_valence_band_eV": 0.47, "below_conduction_band_eV": 1.52}]}, "ground_state": {"method": "r²SCAN+rVV10", "program": "our DFT code", "energy_above_hull_meV_per_atom": 10, "magnetic_order": "none"}, "notes_on_the_results": {"notes": ["VASP then ran HSE06 on four of the defect's structures and on the perfect cell, with the atoms held. Those are the states that were stable in r²SCAN or might become so, and the hybrid hasn't tested any other charge. The valence-band top is the perfect cell's highest level, moved by r²SCAN's step from its k-point to the true top, and the gap of 2.0 eV is HSE06's by our DFT code. These values leave out spin–orbit coupling, which narrows the ground state's gap by 0.24 eV.", "As the Fermi level rises through the gap, the defect's charge goes from +1 to −1. (+1/−1) lies 0.47 eV above the valence-band top and 1.52 eV below the conduction-band bottom. It takes more than one electron at once (negative U), and there the charge 0 lies 0.33 eV higher by a hydrogen-like estimate.", "Counting from the valence-band top, the study from r²SCAN+rVV10's energies, in the same gap, has (+1/0) at 0.30 eV; (0/−1) at 0.37 eV. That study's energy at a charge of 0 isn't plain r²SCAN's, whose self-interaction tends to spread a carrier. The trapped hole's energy is taken from its orbital, as calculated in the same structure without that carrier.", "At a charge of −1, it has 4 Te at 2.71 Å, where Mg had 4 Te at 2.78 Å. At a charge of +1, it has 4 Te at 2.60 to 2.78 Å, where Mg had 4 Te at 2.78 Å, and lies 0.5 Å off the site, and 2 Te atoms have moved 0.8 Å off their sites, and two Te have formed a bond of 2.86 Å.", "With self-interaction taken out, the study in r²SCAN traps a hole 0.37 eV from the valence-band top, at a charge of 0. Methods can differ by half an eV or more on such a carrier, even on one structure.", "A charge of 0 came out stable in r²SCAN, and here its energy is only an estimate, so the level that skips it may be false."]}, "run_times": {"this_property": ["Our DFT code, r²SCAN single point, 2 runs (8 atoms): 6 s (128 k-points) and 9 s (32 k-points) on 4 vCPUs (AMD EPYC).", "Our DFT code, r²SCAN single point with band energies, 3 runs (8 atoms): from 5 s (32 k-points, bands at 4 k-points) to 6 s (5×5×5 k-mesh, bands at 4 k-points) on 4 vCPUs, summing to 17 s.", "Our DFT code, HSE06 single point (8 atoms, 32 k-points): 12 s on 16 vCPUs (AMD EPYC).", "Our DFT code, r²SCAN DFPT Γ-point phonons, permittivity and Born charges with their ground state (8 atoms, 54 k-points, further k-points of its own for the field's response): 3.1 min on 4 vCPUs (Intel Xeon Platinum 8488C).", "pydefect, finite-size charge corrections, 18 runs: 2 to 3 s each on 4 vCPUs (AMD EPYC), summing to 43 s.", "Its runs, timed or not, include those on the perfect crystal, and the semilocal search for the defect's structures."]}}